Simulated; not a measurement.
{"formula": "C10H26IKN2O6", "space_group": "P-1", "property": "Seebeck coefficient against doping and temperature", "of": {"carriers": "electrons"}, "method": {"name": "Boltzmann equation at a constant relaxation time, on r²SCAN's bands with spin–orbit coupling and without rVV10", "program": "The DFT code and BoltzTraP2 26.3.1", "known_error": "In our only tests with gaps over 1 eV in r²SCAN, on three oxides and TiCoSb, whose gaps reach 2.2 eV, it fell short of all 14 measured coefficients, typically by a third. Our checks add no k-points between the lines that a note describes, so a value can occasionally be off by several times what they show, above all where many bands cross near an edge, as in a supercell."}, "notes": ["Each mass is that of one parabolic band with as many electrons and the same conductivity or Seebeck coefficient.", "The values without an axis are for grains of all orientations side by side. In so low a symmetry the axes are the conductivity's principal ones, which are found anew at each doping and temperature.", "While one sign of carrier conducts, the coefficient depends on how the relaxation time changes with energy, and not on its length. The second set of values has scattering in proportion to the density of states, which in doped crystals missed measurements by more, nearly always falling short, and sometimes had the wrong sign.", "The highest power factor is sought among the dopings of 10¹⁷ to 10²¹ per cm³ that give the coefficient the carriers' own sign, and leave the Fermi level within 0.5 eV of the gap.", "Doping only moves the Fermi level in the static crystal's bands, which is crude at 10²¹ per cm³. Phonon drag and polarons are left out, and whether the crystal can be so doped or so heated isn't calculated.", "The remaining notes are on the crystal's structure and ground state.", "The gap in r²SCAN+rVV10 is typically 20 to 30% too narrow, by our tests.", "With spin–orbit coupling a gap in r²SCAN+rVV10 is usually too narrow, so it needn't be nearer the real one than the gap without."], "caution": "The crystal's structure or ground state is in some doubt; see the notes after the results.", "structure": {"cell": {"a": 5.646, "b": 5.546, "c": 13.739, "alpha": 84.82, "beta": 82.92, "gamma": 75.9}, "sites": [["K", "1a", 0, 0, 0], ["C", "2i", 0.2778, 0.6183, 0.7755], ["C", "2i", 0.3339, 0.3225, 0.6487], ["C", "2i", 0.3391, 0.7208, 0.2436], ["C", "2i", 0.4133, 0.3746, 0.3638], ["C", "2i", 0.4142, 0.917, 0.1683], ["O", "2i", 0.2579, 0.5121, 0.042], ["O", "2i", 0.2319, 0.0926, 0.1511], ["O", "2i", 0.3697, 0.1072, 0.869], ["N", "2i", 0.4623, 0.4598, 0.7058], ["H", "2i", 0.1503, 0.7515, 0.7323], ["H", "2i", 0.1828, 0.4988, 0.8241], ["H", "2i", 0.3511, 0.4556, 0.9811], ["H", "2i", 0.1995, 0.4593, 0.6095], ["H", "2i", 0.2106, 0.8153, 0.302], ["H", "2i", 0.2446, 0.2034, 0.7002], ["H", "2i", 0.2797, 0.4903, 0.4148], ["H", "2i", 0.2473, 0.6108, 0.2057], ["H", "2i", 0.2525, 0.3542, 0.0809], ["H", "2i", 0.3732, 0.7163, 0.8171], ["H", "2i", 0.3207, 0.2758, 0.3213], ["H", "2i", 0.4703, 0.2125, 0.5968], ["H", "2i", 0.4475, 0.7558, 0.5969], ["I", "1b", 0, 0, 0.5]], "relaxed_in": "r²SCAN+rVV10", "starting_structure": "a measured one from the Crystallography Open Database"}, "values": {"net_doping_per_cm3": [1e+18, 1e+19, 1e+20, 1e+21], "seebeck_coefficient_microvolt_per_K": {"300 K": [-679, -481, -288, -120], "600 K": [-755, -557, -359, -164], "900 K": [-779, -581, -382, -181]}, "seebeck_coefficient_with_scattering_by_density_of_states_microvolt_per_K": {"300 K": [-601, -403, -213, -84], "600 K": [-717, -519, -324, -148], "900 K": [-774, -575, -378, -190]}, "seebeck_coefficient_by_axis_microvolt_per_K": {"best conducting": {"300 K": [-697, -499, -306, -132], "600 K": [-765, -566, -368, -170], "900 K": [-783, -584, -386, -183]}, "second": {"300 K": [-635, -437, -242, null], "600 K": [null, null, null, null], "900 K": [null, null, null, null]}, "third": {"300 K": [-625, -427, -233, -75], "600 K": [-729, -531, -335, -158], "900 K": [-788, -589, -392, -204]}}, "conductivity_over_relaxation_time_1e18_per_ohm_m_s": {"300 K": [0.007, 0.07, 0.67, 5.5], "600 K": [0.0051, 0.051, 0.51, 4.5], "900 K": [0.0041, 0.041, 0.41, 3.8]}, "conductivity_over_relaxation_time_by_axis_1e18_per_ohm_m_s": {"best conducting": {"300 K": [0.015, 0.15, 1.5, 14], "600 K": [0.012, 0.12, 1.2, 12], "900 K": [0.01, 0.1, 1.0, 9.6]}, "second": {"300 K": [0.0041, 0.04, 0.38, null], "600 K": [null, null, null, null], "900 K": [null, null, null, null]}, "third": {"300 K": [0.0017, 0.017, 0.15, 0.79], "600 K": [0.00087, 0.0086, 0.084, 0.65], "900 K": [0.00067, 0.0067, 0.066, 0.59]}}, "fermi_level_above_the_conduction_band_bottom_eV": {"300 K": [-0.14, -0.08, -0.02, 0.06], "600 K": [-0.34, -0.22, -0.1, 0.03], "900 K": [-0.56, -0.38, -0.2, -0.01]}, "conductivity_mass_in_electron_masses": {"300 K": [4.0, 4.0, 4.2, 5.1], "600 K": [5.5, 5.5, 5.6, 6.2], "900 K": [6.8, 6.8, 6.9, 7.5]}, "seebeck_mass_in_electron_masses": {"300 K": [4.2, 4.2, 4.3, 4.5], "600 K": [3.8, 3.8, 3.8, 3.5], "900 K": [3.0, 3.0, 3.0, 2.7]}, "highest_power_factor_over_relaxation_time_1e10_W_per_m_K2_s": {"300 K": 8.5, "600 K": 12, "900 K": 12}, "doping_at_that_power_factor_per_cm3": {"300 K": 6e+20, "600 K": 8e+20, "900 K": 9e+20}, "seebeck_coefficient_at_that_power_factor_microvolt_per_K": {"300 K": -154, "600 K": -186, "900 K": -195}, "gap_of_these_bands_eV": 4.81}, "ground_state": {"method": "r²SCAN+rVV10", "program": "dft", "energy_above_hull_meV_per_atom": 115, "magnetic_order": "none"}, "notes_on_the_results": {"notes": ["The bands have a gap of 4.81 eV, against a gap of 5.07 eV without spin–orbit coupling.", "The sums count the calculated bands' states within 1.2 eV of the band edges, with BoltzTraP2's limit on the Fermi function's argument (fd._FD_XMAX) set to 60. For the second set, our script finds the mean squared velocity at each energy in bins of 0.005 meV, on up to eight randomly shifted k-meshes.", "BoltzTraP2 interpolated the bands from 587 k-points that symmetry leaves distinct, and misses further points near the edges by about 1 meV. The crystal's lattice planes lie up to 13.6 Å apart, so each k-point near a band edge was put on a line of 16 across the zone, at right angles to those planes. As a check, the sums were repeated with lines of half as many, and with a Fourier series that is smoother from one line to the next, each time with other random shifts. That changes the given tables of Seebeck coefficients and conductivities by 5% or less, with a coefficient's size taken as at least 86 μV/K and at most 500. Any that it changes by over 5%, or doesn't give, is null, as is an axis's coefficient wherever its conductivity is. So is any mass or power factor that rests on one, or itself changes by over 10%, or whose best doping isn't settled.", "The remaining notes are on the crystal's structure and ground state.", "The crystal's relaxation moved far from the starting structure.", "Its volume ends 6% smaller than in the measured structure from which it began. The calculation leaves out thermal and zero-point expansion."]}, "run_times": {"this_property": ["r²SCAN single point, 2 runs (46 atoms): 9 s (24 k-points) and 22 s (112 k-points) on 16 vCPUs (AMD EPYC).", "r²SCAN single point with band energies, 2 runs (46 atoms, 24 k-points): 12 s (bands at 14 k-points) and 15 s (bands at 77 k-points) on 16 vCPUs (AMD EPYC).", "r²SCAN+SOC single point with band energies, 2 runs (46 atoms, 24 k-points): 40 s (bands at 58 k-points) and 45 s (bands at 72 k-points) on 16 vCPUs (AMD EPYC).", "r²SCAN+SOC single point with band energies, 3 runs (46 atoms, 24 k-points): from 96 s (bands at 168 k-points) to 3.4 min (bands at 167 k-points) on 16 vCPUs (Intel Xeon), summing to 8.4 min.", "BoltzTraP2, band interpolation and Boltzmann transport, 3 runs (46 atoms, 12 bands): from 9 s (295 irreducible k-points) to 32 s (587 irreducible k-points) on 4 vCPUs (AMD EPYC), summing to 65 s.", "Together these used 3.0 vCPU-hours."]}}